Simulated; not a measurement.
{"formula": "YPd6Al", "space_group": "P4/mmm", "property": "relaxed structure and formation energy", "method": {"name": "r²SCAN", "program": "dft", "known_error": "On alloys and other crystals with few anions or none in our tests, it missed measured formation enthalpies by 0.05 eV per atom and volumes by 1.5% on average. Its competing phases and elements may have used any of our builds. Put on one zero, their energies agreed within 0.13 meV per atom in nine of ten, but about one magnetic run in fifty ended in another state."}, "notes": ["A learned potential took the relaxation's first steps, and DFT finished it. No distortion of lower symmetry was looked for, except any that an order of spins or orbitals brings, so the crystal may be unstable against one.", "The hull is built from a list of measured and predicted phases of these elements, in the same method. Most of those were relaxed by a learned potential and then loosely by DFT, which in a few left the potential's cell as it was.", "In our tests the cohesive energies of 22 transition metals missed by 0.4 eV per atom on average, and a compound carries its elements' errors in proportion.", "The states at the Fermi level are averaged over about 0.1 eV.", "A label such as Pd1 counts that element's sites, in the structure's order.", "The formation energy is relative to hcp Y (ferromagnetic in r²SCAN, unlike the real metal; the moments lower that metal by about 40 meV per Y atom), fcc Pd (ferromagnetic in r²SCAN, unlike the real metal; the moments lower that metal by about 10 meV per Pd atom) and fcc Al.", "Our list of phases has no other structure of this formula, so none was compared."], "structure": {"cell": {"a": 4.038, "c": 7.783}, "sites": [["Y", "1a", 0, 0, 0], ["Pd", "1c", 0.5, 0.5, 0], ["Pd", "1d", 0.5, 0.5, 0.5], ["Pd", "4i", 0, 0.5, 0.2701], ["Al", "1b", 0, 0, 0.5]], "relaxed_in": "r²SCAN", "before_relaxation": {"source": "a calculated one from the Alexandria database", "space_group": "P4/mmm", "cell": {"a": 4.058, "c": 7.918}, "sites": [["Y", "1a", 0, 0, 0], ["Pd", "1c", 0.5, 0.5, 0], ["Pd", "1d", 0.5, 0.5, 0.5], ["Pd", "4i", 0, 0.5, 0.2694], ["Al", "1b", 0, 0, 0.5]]}}, "values": {"formation_energy_eV_per_atom": -0.736, "energy_above_hull_meV_per_atom": 31, "cohesive_energy_eV_per_atom": 4.77, "band_gap_eV": 0.0, "states_at_fermi_level_per_eV_per_atom": 0.6, "unenhanced_sommerfeld_coefficient_mJ_per_K2_per_mol_of_atoms": 1.42, "density_g_per_cm3": 9.87, "volume_Å3_per_atom": 15.86, "magnetic_order": "none", "dimensions_of_bonding": 3, "is_polar": false, "nearest_neighbours_Å": {"Pd–Al": 2.7, "Pd–Pd": 2.7, "Y–Pd": 2.86}, "neighbours": {"Y": "12 Pd (4 at 2.86 and 8 at 2.91 Å) [cuboctahedron]", "Pd1": "4 Y at 2.86 Å and 8 Pd at 2.91 Å [cuboctahedron]", "Pd2": "8 Pd at 2.70 Å and 4 Al at 2.86 Å [cuboctahedron]", "Pd3": "8 Pd (2 at 2.70, 4 at 2.86 and 2 at 2.91 Å), 2 Al at 2.70 Å and 2 Y at 2.91 Å [cuboctahedron]", "Al": "12 Pd (8 at 2.70 and 4 at 2.86 Å) [cuboctahedron]"}, "shortest_distances_of_other_pairs_Å": {"Y–Al": 3.89}, "lowest_mixture_of_other_formulas": [{"formula": "YPd3", "space_group": "Pm-3m", "share_of_atoms": 0.5, "formation_energy_eV_per_atom": -0.883, "structure_is_from": "the Materials Project"}, {"formula": "Pd13Al5", "space_group": "C2/m", "share_of_atoms": 0.375, "formation_energy_eV_per_atom": -0.714, "structure_is_by_analogy": true}, {"formula": "Pd5Al", "space_group": "Pnma", "share_of_atoms": 0.125, "formation_energy_eV_per_atom": -0.463, "structure_is_from": "the Materials Project"}], "energy_above_that_mixture_meV_per_atom": 31}, "notes_on_the_results": {"notes": ["The relaxed crystal is itself among the listed phases, one from Alexandria.", "No lower state came from starting with parallel or opposed spins."]}, "run_times": {"relaxation_and_ground_state": ["The learned potential PET-MAD, first guess at the structure, which DFT may not use (8 atoms): 11 s on 4 vCPUs (AMD EPYC).", "r²SCAN single point, 10 runs: from 5 s (8 atoms, 294 k-points, light settings) to 31 s (16 atoms, 144 k-points, spin-polarised, light settings) on 4 vCPUs (AMD EPYC), summing to 2.5 min.", "r²SCAN single point (16 atoms, 144 k-points, spin-polarised, light settings): 13 s on 16 vCPUs (AMD EPYC).", "r²SCAN relaxation (8 atoms, 294 k-points, 5 steps): 17 s on 4 vCPUs (AMD EPYC).", "r²SCAN relaxation (8 atoms, 720 k-points, 4 steps): 10 s on 16 vCPUs (AMD EPYC).", "r²SCAN single point with band energies (8 atoms, 384 k-points, bands at 160 k-points): 19 s on 4 vCPUs (AMD EPYC).", "Together these used 19 vCPU-minutes."]}}